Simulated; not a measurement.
{"formula": "Ni2HfAl", "space_group": "P6_3/mmc", "property": "orbital make-up of the electronic states", "method": {"name": "r²SCAN, with Löwdin's projections of the states", "program": "our DFT code", "known_error": "In our tests on 61 crystals, our DFT code and VASP agreed within 0.05 eV on a centre and 1 point on a share nine times in ten, but another choice of orbitals often changes a share by 10 to 60% of itself, and typically moves a centre by 0.1 eV, or by 0.3 for an early metal's d and 0.7 for a metal's p."}, "notes": ["Our DFT code projects the states on free atoms' orbitals, made orthogonal by Löwdin's method, and our own script averages over energy, so counts and shares are approximate.", "A shell's centre is the mean energy of the middle 80% of its filled states, over all its element's atoms, and its marks are the means around their 10% and 90% points. Its count includes its share of the bonds, so a formally empty shell has one too.", "Energies are from the Fermi level, and states are counted down to −12 eV, or −17 for Hf 5d and Al 3p. A shell may have gaps between its marks, so its centre is a mean and needn't be a level. Weight in a distant band can pull a mark far out, and the centre too.", "Densities of states are of both spins, and are converged to about 5%, except beside narrow peaks and in dips. Those at the Fermi level are averaged over about 0.1 eV, so beside a steep edge they take in its tail.", "The rest of the states lies in shells that aren't named, such as most elements' outer s, or in no orbital, as between the atoms. Most metals' empty p shells aren't projected on, so their neighbours' counts and shares take in part of that weight.", "These states are calculated without spin–orbit coupling, which would split Hf 5d."], "structure": {"cell": {"a": 4.05, "c": 7.995}, "sites": [["Ni", "4f", "1/3", "2/3", 0.5845], ["Hf", "2c", "1/3", "2/3", 0.25], ["Al", "2a", 0, 0, 0]], "relaxed_in": "r²SCAN", "starting_structure": "a calculated one from the Alexandria database"}, "values": {"filled_shells": {"Ni 3d": {"electrons_per_atom": 8.8, "centre_eV": -2.14, "lower_mark_eV": -3.5, "upper_mark_eV": -1.0}, "Hf 5d": {"electrons_per_atom": 3.1, "centre_eV": -2.52, "lower_mark_eV": -5.3, "upper_mark_eV": -0.4}, "Al 3p": {"electrons_per_atom": 2.5, "centre_eV": -3.09, "lower_mark_eV": -6.0, "upper_mark_eV": -0.3}}, "states_at_the_fermi_level_per_eV_per_atom": 0.61, "mean_states_per_eV_per_atom_in_ranges_from_the_fermi_level": {"−1.5 to 0 eV": 1.06, "−0.3 to 0 eV": 0.77, "0 to 0.3 eV": 0.39, "0 to 1.5 eV": 0.42}, "shares_at_the_fermi_level_percent": {"Hf 5d": 31, "Ni 3d": 29, "Al 3p": 26, "the rest": 14}, "states_at_the_fermi_level_per_eV_per_atom_of_its_element": {"Ni 3d": 0.35, "Hf 5d": 0.75, "Al 3p": 0.63}}, "ground_state": {"method": "r²SCAN", "program": "our DFT code", "energy_above_hull_meV_per_atom": 0, "magnetic_order": "none"}, "notes_on_the_results": {"notes": ["Within 1.5 eV of the Fermi level the density of states, per eV and atom and averaged over about 0.1 eV, is highest (2.15) at the lower end of that range. Within 1.5 eV of the Fermi level it is lowest (0.23) at +0.40 eV."]}, "run_times": {"this_property": ["Our DFT code, r²SCAN single point with density of states (8 atoms, 500 k-points, 3,249-point k-mesh for the density of states): 41 s on 4 vCPUs (AMD EPYC)."]}}